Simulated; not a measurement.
{"formula": "Y4AsP2", "space_group": "Cmcm", "property": "electric field gradients and quadrupole couplings", "method": {"name": "r²SCAN", "program": "dft", "known_error": "These runs use the DFT code's usual PAW data, as the ground state did."}, "notes": ["The gradients are for atoms at rest. Vzz is the tensor's principal value of largest size. A coupling is the size of eQVzz/h, for the isotope's tabulated quadrupole moment Q (Stone, IAEA, INDC(NDS)-0833, 2021). A site's number counts its element's sites in the structure's order.", "The gradients are those of the magnetic state, whose order, uneven filling of the orbitals or slight distortion can give a site a gradient or an asymmetry that the structure's symmetry forbids. Where it makes a site's atoms differ, the largest is given. An NQR line leaves out the hyperfine field of that order, which would split it."], "caution": "Some of these results are doubtful; see the notes after them.", "values": {"sites": {"Y1": {"Vzz_1e21_V_per_m2": 13.8, "asymmetry": 0.01}, "Y2": {"Vzz_1e21_V_per_m2": -3.53, "asymmetry": 0.08}, "Y3": {"Vzz_1e21_V_per_m2": 0.57, "asymmetry": 0.04}, "As": {"Vzz_1e21_V_per_m2": 8.82, "asymmetry": 0.6, "Vzz_axis": "along c", "isotope": "75As", "quadrupole_coupling_size_MHz": 66.3, "highest_NQR_line_MHz": 35.1}, "P": {"Vzz_1e21_V_per_m2": 0.49, "asymmetry": 0.6}}}, "structure": {"cell": {"a": 3.993, "b": 13.065, "c": 13.231}, "sites": [["Y", "4a", 0, 0, 0], ["Y", "4c", 0, 0.4516, 0.25], ["Y", "8f", 0, 0.27, 0.6197], ["As", "4c", 0, 0.1087, 0.25], ["P", "8f", 0, 0.365, 0.0629]], "relaxed_in": "r²SCAN", "starting_structure": "a calculated one from the Alexandria database"}, "ground_state": {"method": "r²SCAN", "program": "dft", "energy_above_hull_meV_per_atom": 36, "magnetic_order": "antiferromagnetic"}, "notes_on_the_results": {"notes": ["By Löwdin's projections in the DFT code, As's p orbital along the axis of Vzz holds 1.33 electrons, and the two across it 1.38 each on average. These counts move charge from anions to cations, so they compare only between sites with like neighbours, and to about 0.03 electron. In our tests an imbalance of under 0.2 electron followed the gradient poorly.", "At Y1, Y2, Y3 and P, a coarser mesh of k-points may change the gradient by up to a quarter, or by 0.04 × 10²¹ V/m² where it is small.", "The remaining notes are on the crystal's structure and ground state.", "Only some starts reach its moments, and DFT often gives such a metal moments that the real one lacks, so this one's may not be real."]}, "run_times": {"this_property": ["r²SCAN single point with electric field gradients (28 atoms, 144 k-points, spin-polarised): 3.2 min on 16 vCPUs (Intel Xeon).", "r²SCAN single point with electric field gradients on a coarser k-mesh as a check (28 atoms, 96 k-points, spin-polarised): 53 s on 16 vCPUs (Intel Xeon).", "r²SCAN single point, 2 runs (28 atoms, 162 k-points, spin-polarised): 98 s to 2.3 min each on 16 vCPUs (AMD EPYC).", "Together these used 2.1 vCPU-hours."]}}